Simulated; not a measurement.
{"formula": "Sr3Al2PuO9", "space_group": "P-3m1", "property": "band gap", "method": {"name": "HSE06, without phonons or spin–orbit coupling", "program": "dft", "known_error": "We have no test on such magnets, and in our tests on four magnetic dioxides of actinides HSE06 missed the measured gap by 0.3 eV on average."}, "notes": ["Whether the gap is direct is judged in the zone of the magnetic cell, which is twice as large as the crystal's primitive cell and folds its bands.", "Spin–orbit coupling, which is left out, splits a partly filled f shell, and may change this gap markedly.", "The remaining notes are on the crystal's structure and ground state.", "A partly filled 5f shell has several states in r²SCAN, and a calculation can end in one that is up to 0.1 eV per atom above the lowest, with another gap and another ranking of the magnetic orders.", "r²SCAN puts the filled 5f levels of plutonium too high and the empty ones too low, so the real gap may be much wider than r²SCAN's, as it was by 1.5 to 2 eV in our tests of three dioxides.", "r²SCAN can choose the wrong magnetic order, or give one to a crystal that really has none."], "caution": "Some of these results are doubtful; see the notes after them.", "values": {"band_gap_eV": 2.13, "gap_type": "indirect", "least_direct_gap_eV": 2.18, "band_gap_with_spin_orbit_eV": null}, "structure": {"cell": {"a": 5.514, "c": 6.909}, "sites": [["Sr", "1a", 0, 0, 0], ["Sr", "2d", "1/3", "2/3", 0.3028], ["Al", "2d", "1/3", "2/3", 0.8576], ["Pu", "1b", 0, 0, 0.5], ["O", "3e", 0.5, 0, 0], ["O", "6i", 0.1724, 0.8276, 0.6763]], "relaxed_in": "r²SCAN", "starting_structure": "a calculated one from the Alexandria database"}, "ground_state": {"method": "r²SCAN", "program": "dft", "energy_above_hull_meV_per_atom": 51, "band_gap_eV": 0.73, "band_gap_with_spin_orbit_eV": 1.09, "magnetic_order": "antiferromagnetic", "kind_of_order_is_decided_in_this_method": false}, "notes_on_the_results": {"notes": ["HSE06's state is the lower of two that were found with the d or f orbitals filled differently, by 17 meV per atom.", "HSE06 with spin–orbit coupling isn't set up here for magnets. The change that the coupling makes in r²SCAN would leave a gap of 2.49 eV, but what it does to this partly filled shell there needn't hold in HSE06.", "The remaining notes are on the crystal's structure and ground state.", "The ground state's moments on plutonium are the spins alone, without the orbital moments that spin–orbit coupling brings. The real moments on plutonium, and their order, may be quite different, or they may vanish.", "The magnetic order is undecided, since the lowest states are too close to rank with confidence.", "The gap depends on the order: in r²SCAN and on the same k-points, another state, with a net moment of 2.0 μB per formula unit, has a gap that is 0.19 eV narrower.", "Spin–orbit coupling takes the ground state's largest spin moment from 1.99 to 0.20 μB.", "A run with spin–orbit coupling can settle in several states, so it was started both afresh and from the saved density of a run without the coupling. A further start, from very small moments on Pu, ended 64 meV per Pu atom below the lower of those, which had a gap of 0.54 eV. So that further start gives the values with the coupling. In the state that is given, Pu's spin density nearly cancels within the atom, so its moment may exist only without the coupling. These starts can't rule out a still lower state. Each run that read the density was on the DFT code, and its time includes a repeat of the run that saved it."]}, "run_times": {"this_property": ["HSE06 single point with band energies, 2 runs (30 atoms, 30 k-points, bands at 5 k-points, spin-polarised): 19 to 49 min each on 16 vCPUs (Intel Xeon).", "PBEsol+U single point, 2 runs (30 atoms, 12 k-points, spin-polarised): 24 to 46 s each on 4 vCPUs (Intel Xeon).", "PBEsol+U search for the lowest filling of the orbitals (30 atoms, 12 k-points, spin-polarised, light settings): 6.4 min on 4 vCPUs (Intel Xeon).", "Together these used 19 vCPU-hours."]}}